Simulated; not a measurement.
{"formula": "Li2CdGeS4", "space_group": "Pmn2_1", "property": "the gap in a hybrid that is tuned to an exact condition in this crystal", "method": {"name": "an optimally tuned hybrid, starting from the crystal as relaxed in r²SCAN", "program": "Our DFT code; Quantum ESPRESSO 7.5 and the patched development version 8.0dev_s227 for the tuning; Wannier90 4.0.3", "run_in": "an optimally tuned hybrid with spin–orbit coupling", "in_general": "It is a PBE-based variant of Wing et al.'s hybrid (arXiv:2012.03278). Exact exchange has a share 1/ε∞ at long range. At short range it is tuned until removing an electron from a valence Wannier function costs its level's depth. Elements beyond Ni bring spin–orbit coupling. On 16 simple solids' measured cells, ours missed measured gaps by 0.13 eV on average, 0.4 at worst, allowing for omitted zero-point motion. Quantum ESPRESSO gives the energies, Wannier90 the function, pydefect the images' term and our DFT code the bands. Our own scripts find the share and the function's level and spread, and take spin–orbit coupling and off-mesh edges from a simpler hybrid.", "caveats": ["With r²SCAN's permittivity in place of a hybrid's, this version's gaps lay 0.1 eV under the published method's on average in 16 solids, and 0.3 eV under at most."]}, "notes": ["The crystal as relaxed in r²SCAN was calculated, with no atom moved, in a hybrid based on PBE whose share of exact exchange changes smoothly with the distance between electrons, from one value to another, and is half-way at 1.3 Å. That distance, set by a range parameter of 0.2 per bohr, is held fixed. Quantum ESPRESSO and Wannier90 tuned the share, and our DFT code gave the bands.", "The share at short range was tuned on a Wannier function of the topmost isolated valence bands (11 per formula unit), the one whose mean level was highest in a first trial. Its centre is at S, and its spread is 1.88 Å²."], "structure": {"cell": {"a": 7.775, "b": 6.856, "c": 6.403}, "sites": [["Li", "4b", 0.2462, 0.1703, 0], ["Cd", "2a", 0, 0.3513, 0.4987], ["Ge", "2a", 0, 0.6738, 1.001], ["S", "2a", 0, 0.365, 0.8981], ["S", "2a", 0, 0.6926, 0.3473], ["S", "4b", 0.2289, 0.8319, 0.8797]], "relaxed_in": "r²SCAN", "starting_structure": "a measured one from the Crystallography Open Database"}, "values": {"band_gap_by_the_optimally_tuned_hybrid_in_eV": 4.28, "excess_of_the_least_direct_gap_over_the_band_gap_by_the_optimally_tuned_hybrid_in_eV": 0, "tuned_share_of_exact_exchange_at_short_range_in_%": 33.9, "spread_of_the_Wannier_function_that_it's_tuned_on_in_Å²": 1.88}, "notes_on_the_results": {"notes": ["At long range the share is 22.0%, the inverse of the electronic permittivity, which by perturbation theory in r²SCAN is 4.54, the mean of the principal values 4.26, 4.61 and 4.76.", "In exact theory, taking an electron out of the highest filled level costs just that level's depth. A solid's bands are too spread out to show whether a hybrid obeys this, so it is asked of the function. In a cell of 64 atoms, with 0.41 eV added for the hole's periodic images, taking the electron out cost 0.11 eV more than the depth at a share of 29%, and 0.02 eV more than the depth at a share of 33%. A straight line through those gives the tuned share, 33.9%. An error of a tenth in the images' term would move that by 1.9 points.", "Band gap in the tuned hybrid, with spin–orbit coupling: 4.28 eV, direct, at Γ. Without the coupling the band gap is 4.30 eV. The change that the coupling makes was found on a coarser k-mesh."]}, "run_times": {"this_calculation": ["Our DFT code, r²SCAN DFPT permittivity and Born charges with their ground state (16 atoms, 48 k-points, further k-points of its own for the field's response): 57 s on 16 vCPUs (Intel Xeon).", "pydefect, image-charge correction: 2 s on 4 vCPUs (AMD EPYC).", "Our DFT code, PBE-based global hybrid single point with band energies, 2 runs (16 atoms, bands at 8 k-points): 80 s (3×3×3 k-mesh) and 2.2 min (36 k-points) on 16 vCPUs (AMD EPYC).", "Our DFT code, range-separated hybrid single point, 2 runs (16 atoms): 27 s (3×3×3 k-mesh) and 96 s (36 k-points) on 16 vCPUs.", "Our DFT code, r²SCAN+SOC single point with band energies (16 atoms, 3×3×3 k-mesh, with a search for the band edges over many further k-points): 14 s on 16 vCPUs (AMD EPYC).", "Our DFT code, PBE-based global hybrid+SOC single point (16 atoms, 3×3×3 k-mesh): 5.2 min on 16 vCPUs (AMD EPYC)."]}}